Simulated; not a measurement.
{"property": "migration barrier of a dopant or an impurity", "host": "MgO", "host_structure": "rock-salt", "guest": "K", "defect": "interstitial K", "charge": 1, "unpaired_electrons": 0, "choice_of_charge": "Only this charge was tried. It needn't be the stable one at a given Fermi level.", "definition": "The highest point of the lowest path that was found on which the guest can travel without end in at least one direction, counted from the defect's lowest form (a form is a relaxed local minimum), at a fixed charge and spin. As for diffusion in equilibrium, the path needn't pass through that form, though a guest that starts there has to get out of it first. The guest may take a host atom's site while that atom stays beside it (within 3.3 Å for the lowest form, unless the path has a lower one, and about 4.7 Å on the way, or 0.3 Å more in the larger cell). It leaves out the energy to form the defect, and any trapping at others.", "method": "Plane-wave PAW DFT in our DFT code, on the host's r²SCAN lattice, with the supercell fixed and all atoms free. Forms were relaxed from many starts and joined by climbing-image elastic bands, in r²SCAN at 420 eV, in 128 sites with one mean-value k-point. The search then went on from its low forms and hops in 250 sites with the Γ point. In all it took 71 relaxations and 48 bands in r²SCAN. r²SCAN's barrier is from single points on the deciding structures, at 520 eV with one mean-value k-point. HSE06's adds to each of those the change from r²SCAN to HSE06 in the 128-site cell, where both relaxed the forms and the bands. HSE06 had no search of its own. The barrier has no spin polarisation. Single points at 420 eV, with the searches' k-points, then tested the lowest form and the highest saddle against r²SCAN's triplet and, if that lay under 2.5 eV above, against a start with opposite spins. Warnings about magnetism can come from those. A charged cell has a uniform background, and no correction, which would nearly cancel in a barrier. There is no zero-point, thermal, spin–orbit or added dispersion term.", "known_errors": "Against measured barriers of interstitials, r²SCAN missed 13 in covalent semiconductors, mostly silicon, by 0.11 eV on average (at worst 0.75 too low); 5 of H, Li and He in TiO₂, SnO₂ and In₂O₃ by 0.42 eV on average (at worst 1.15 too low); and 10 loosely measured ones, most in nitrides, by 0.43 eV on average (at worst 1.15 too low). HSE06 did about as well. None was of a halogen or in HfO₂, ZrO₂ or Al₂O₃, and a measured barrier can include trapping or be along a harder direction. The search can miss a lower form or path. A second one, with other random starts and twice the effort, moved 3 of 97 barriers by over 0.1 eV. VASP, on the same structures, came within 0.02 eV of 18 r²SCAN barriers of closed-shell defects in hosts with a gap, on average, and 0.11 at worst.", "doubts": ["Some of these results are doubtful; see the notes after them."], "migration_barrier_eV": {"r2SCAN": 1.23, "HSE06": 1.23}, "r2SCAN_barrier_is_for_travel": "in all three dimensions", "directions": {"about": "These are r²SCAN's as relaxed, and those by extent count from form A. Directions and planes are in the conventional cell, and stand for their equivalents, which together may span more dimensions than one path does. All but the lowest had a lighter search, and so are upper bounds.", "r2SCAN_barriers_by_extent_of_travel_eV": {"in all three dimensions": 1.23}, "if_it_never_rests_on_a_host_site": {"r2SCAN_barrier_eV": 0.0, "from_a_form_whose_r2SCAN_energy_is_eV": 1.23, "which_is": "K between the sites. Nearest to the guest are 4 O at 2.12 to 2.15 Å and 4 Mg at 2.24 to 2.28 Å."}}, "path": {"about": "Structures and energies here are r²SCAN's as relaxed, before the final single points, and energies count from form A. A letter stands for all of a form's copies by symmetry, and a hop may be taken either way. Up to five of the lowest forms are listed, with those on the path. Other atoms than those named may lie well off their sites.", "forms": {"A": {"r2SCAN_energy_eV": 0.0, "is": "K 0.4 Å from a site of Mg, with a displaced Mg atom 2.1 Å from it. Nearest to the guest are 1 Mg at 2.13 Å, 3 O at 2.19 Å and 3 O at 2.53 Å."}, "B": {"r2SCAN_energy_eV": 1.23, "is": "K between the sites. Nearest to the guest are 4 O at 2.12 to 2.15 Å and 4 Mg at 2.24 to 2.28 Å."}, "C": {"r2SCAN_energy_eV": 1.23, "is": "K between the sites. Nearest to the guest are 2 O at 2.08 Å, 2 Mg at 2.15 to 2.16 Å and 4 O at 2.47 to 2.51 Å."}}, "hops": [{"hop": 1, "between": ["A", "A"], "largest_moves": "K by 2.3 Å, Mg by 1.6 Å and Mg by 1.6 Å", "r2SCAN_energies_along_it_eV": [0.0, 0.29, 1.04, 1.23, 1.23, 1.12, 0.77, 0.28, 0.0], "is_the_highest": true}, {"hop": 2, "between": ["A", "A"], "largest_moves": "Mg by 2.0 Å and K by 0.5 Å", "r2SCAN_energies_along_it_eV": [0.0, 0.56, 1.16, 0.95, 0.22, 0.0]}], "a_sequence_of_hops_that_repeats": [1, 2], "at_the_highest_saddle": "Nearest to the guest are 4 O at 2.12 to 2.18 Å and 4 Mg at 2.21 to 2.29 Å.", "in_HSE06": "Its value is from another path than this one, which comes close in r²SCAN."}, "r2SCAN_as_relaxed_by_sites_in_the_supercell_eV": {"128": 1.23, "250": 1.23, "128, for the larger cell's form and saddle": 1.23}, "structures": {"about": "The cells are the host's r²SCAN ones. The atoms are those within 4.5 Å of the guest, in Å from it, as r²SCAN relaxed them. The saddle needn't lie beside the lowest form.", "space_group": "Fm-3m (225)", "conventional_cell_ang": [[4.204, 0.0, 0.0], [0.0, 4.204, 0.0], [0.0, 0.0, 4.204]], "supercell_ang": [[0.0, 10.511, 10.511], [10.511, 0.0, 10.511], [10.511, 10.511, 0.0]], "lowest_form": ["K 0.00 0.00 0.00", "Mg 1.23 1.23 1.23", "O 0.28 0.28 -2.15", "O 0.28 -2.15 0.28", "O -2.15 0.28 0.28", "O 2.50 0.27 0.27", "O 0.27 2.50 0.27", "O 0.27 0.27 2.50", "Mg -1.92 0.26 -1.92", "Mg 0.26 -1.93 -1.92", "Mg -1.92 -1.92 0.26", "Mg 2.35 0.24 -1.92", "Mg 0.24 2.35 -1.92", "Mg 2.35 -1.93 0.25", "Mg -1.93 2.35 0.25", "Mg 0.24 -1.93 2.35", "Mg -1.93 0.24 2.35", "O -1.84 -1.84 -1.83", "O 2.34 -1.85 -1.85", "O -1.85 2.34 -1.85", "O -1.85 -1.85 2.34", "Mg 2.60 2.60 0.02", "Mg 0.02 2.60 2.60", "Mg 2.60 0.02 2.60", "O 2.37 2.37 -1.90", "O 2.37 -1.90 2.37", "O -1.90 2.37 2.37", "O 2.33 2.33 2.33", "Mg 0.25 0.25 -4.06", "Mg -4.06 0.25 0.25", "Mg 0.25 -4.06 0.25", "O 0.25 -1.89 -4.00", "O -1.89 0.25 -4.00", "O -4.00 0.25 -1.88", "O 0.24 -4.00 -1.88", "O -4.00 -1.89 0.25", "O -1.89 -4.00 0.25"], "highest_saddle": ["K 0.00 0.00 0.00", "O 1.13 -1.13 -1.39", "O 1.13 1.39 1.14", "O -1.39 -1.13 1.14", "O -1.26 1.26 -1.26", "Mg 1.27 -1.27 1.28", "Mg -1.40 -1.15 -1.40", "Mg 1.15 1.40 -1.40", "Mg -1.40 1.40 1.15", "O 3.11 -0.96 0.96", "O 0.96 -3.11 0.96", "O 0.96 -0.96 3.12", "Mg 3.10 -0.97 -1.20", "Mg 0.97 -3.10 -1.20", "Mg 3.09 1.21 0.98", "Mg -1.21 -3.10 0.98", "Mg 0.97 1.21 3.10", "Mg -1.21 -0.97 3.10", "O 3.07 1.18 -1.17", "O -1.18 -3.07 -1.17", "O -1.18 1.18 3.08", "Mg 0.98 -0.98 -3.33", "Mg -3.33 -0.98 0.98", "Mg 0.98 3.34 0.98", "O -1.18 -0.96 -3.31", "O 0.96 1.18 -3.31", "O -3.32 -0.96 -1.17", "O 0.96 3.32 -1.17", "O -3.32 1.18 0.96", "O -1.18 3.32 0.96", "Mg -1.18 1.18 -3.30", "Mg -3.30 1.18 -1.17", "Mg -1.18 3.30 -1.17"]}, "notes_on_the_results": {"doubts": ["The lowest form's or the saddle's largest moves, in the smaller cell and then in HSE06, add up to over 0.8 Å, so HSE06's value is less sure."]}, "warnings_in_any_run_including_those_set_aside": {"cutoff_below_recommended": "The cutoff of 420 eV is below the recommended 500 eV.", "neb_end_point": "The last end point is at least 1.192 eV higher than another geometry on the same side of the energy maximum, so the barrier from this end point is underestimated.", "lost_moment": "An atom or the cell lost its initial magnetic moment."}, "run_times": ["a first look at one charge, with several r²SCAN relaxations side by side, in our DFT code (129 atoms): 207 s on 16 vCPUs (AMD EPYC).", "a stretch of the search, which is many r²SCAN relaxations and elastic bands, in our DFT code, 3 runs (129 to 251 atoms): 2,649 to 6,802 s each on 16 vCPUs (AMD EPYC).", "r²SCAN single point, in our DFT code, 2 runs (129 atoms): 26 to 29 s each on 16 vCPUs (AMD EPYC).", "r²SCAN single point, at the higher cutoff and on the finer mesh, in our DFT code, 5 runs (251 atoms): 46 to 66 s each on 16 vCPUs (AMD EPYC).", "relaxations in r²SCAN and then in HSE06, in our DFT code (129 atoms): 112 s on 16 vCPUs (AMD EPYC).", "elastic bands in r²SCAN and then in HSE06, with their ends' relaxations, in our DFT code, 4 runs (129 atoms): 537 to 752 s each on 16 vCPUs (AMD EPYC).", "HSE06 single point, in our DFT code (129 atoms): 100 s on 16 vCPUs (AMD EPYC).", "r²SCAN single points that test a closed shell against spin-polarised states, in our DFT code, 3 runs (129 to 251 atoms): 68 to 122 s each on 16 vCPUs (AMD EPYC)."]}